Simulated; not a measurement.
{"material": "amorphous SiO₂/largely crystalline HfO₂ with an oxide layer of 50% Ce and 50% Ti", "family": "dipole layers between amorphous silica and largely crystalline hafnia", "design": {"dopant": "Ti", "codopant": "Ce", "share": 50}, "added_cations_1e14_per_cm2": {"Ce": 3.63, "Ti": 3.63}, "method": "Learned potentials made this structure. NEP89 quenched the two films, and PET-MAD relaxed them, and then, with every mass set to 25 u, melted the middle of the stack at 5000 K, held it at 3200 K for 4.5 ps, cooled it to 1400 K in 9 ps and then to 100 K, and relaxed it. r²SCAN at 500 eV (PAW, Γ point, dipole correction) then relaxed it for up to 12 steps, towards 0.12 eV/Å. Atoms tagged 0 stayed where the potentials put them, and those tagged 2 moved as one body. The undoped stacks' and crystalline oxides' values were calculated beforehand in the DFT code, with the same PAW files. A threshold shift is the vacuum step of a blank, which is the same stack with a layer of HfO₂, less this stack's.", "check_against_measurements": "This method missed its check: for six elements, differences between mean shifts were 0.32 V off, where 0.25 was allowed and predicting no change gives 0.44. That supports a large change's direction, and not its size. The other quantities are unchecked. No measured shift was compared for Ce. Measured with Ti alone, in other stacks: about +0.25 V for 1 nm of its oxide (Maeng et al., Applied Physics Letters 96, 082905, 2010).", "limits": "There is no silicon channel, gate metal or fixed charge, and the layer was put at the interface by hand. The potentials have no explicit long-range electrostatics. PET-MAD's energies favour large dipoles more than r²SCAN's do, so it probably exaggerates differences between layers. The slab's free faces can set its gap. The melt's height is fixed by an assumed volume for each oxide, which the added thickness mostly repeats.", "note": "This is one small glass. Its step scatters from glass to glass by 0.6 to 1.2 V, depending on the layer, so only the mean of many is a prediction. A state's shares are as the DFT code divides it among the atoms, and another division would give other shares.", "zero_of_the_shifts": "The blank only adds HfO₂ to HfO₂, which should shift nothing, yet its vacuum step lies 0.26 ± 0.05 V from that of the stack with no layer, for an unknown cause. So the zero of these shifts is unsure by about that much, and those from the blank were mostly more negative than the measured ones.", "threshold_shift_of_all_cells_V": {"mean": -0.348, "standard_error": 0.055, "cells": 124, "mean_from_the_stack_with_no_layer": -0.085}, "r2SCAN": {"vacuum_step_hafnia_less_silica_eV": -1.606, "slab_gap_eV": 1.61, "highest_filled_state_shares": {"O": 0.95, "Si": 0.0, "Hf": 0.04, "Ce": 0.0, "Ti": 0.0}, "lowest_empty_state_shares": {"O": 0.04, "Si": 0.0, "Hf": 0.0, "Ce": 0.96, "Ti": 0.0}, "threshold_shift_V": 0.254, "largest_force_left_eV_per_angstrom": 0.147, "dopants": {"Ce": {"effective_coordination_number": 4.46, "oxygen_bond_angstrom": 2.178, "share_of_its_oxygens_on_Si": 0.44, "share_of_its_oxygens_on_Hf": 0.44}, "Ti": {"effective_coordination_number": 4.42, "oxygen_bond_angstrom": 1.885, "share_of_its_oxygens_on_Si": 0.18, "share_of_its_oxygens_on_Hf": 0.65}}, "Si_O_Si_bridges": 42, "oxygens_on_one_Si": 12, "O_O_bonds": 0}, "structure_from_the_learned_potentials": {"cell_angstrom": [10.5, 10.5, 29.0], "elements": "O O O O Si O O Si O Si O Si O O O O O Si Si O O Si Si Si O Si O O O Si O O O Si Si O O O Si O Si O O Si O Si O O Si O O O O O Si O O O O O O Si O Si Si O O O Si O O Si O O Hf O O O O O Hf O Hf Hf O O O Hf Hf O Hf Hf O O Hf Hf O O O O O O O O O Hf O O Hf Hf O O O O O O O Hf O O O Hf Hf Hf O Hf Hf O O O Hf O O O Hf O O O Hf O Hf O Hf O O O O Ce O Ce O O O O Ce O O O Ti O Ce Ti Ti O Ti O O O", "tags": "111010101100111010101010011111110101000001110000000000011001110011110001112212122212112122222111111122121221212212112121112111222212211221112122111111111111111111111111", "positions_angstrom": [[2.866, 5.713, 11.675], [4.552, 1.163, 11.876], [7.034, 1.41, 12.589], [5.884, 2.443, 5.528], [10.011, 2.546, 10.42], [0.564, 1.267, 5.443], [7.61, 7.47, 12.705], [8.22, 1.629, 8.328], [8.902, 5.97, 9.212], [3.922, 5.27, 10.52], [4.979, 0.571, 7.293], [3.121, 4.092, 7.71], [2.21, 10.275, 15.399], [0.423, 8.7, 9.965], [1.276, 10.354, 11.825], [8.508, 2.124, 5.288], [9.209, 9.299, 11.756], [9.2, 8.319, 5.905], [1.43, 7.876, 9.006], [8.0, 7.351, 5.299], [5.912, 0.935, 9.91], [5.835, 0.018, 8.546], [7.776, 8.562, 11.484], [1.862, 1.843, 8.805], [3.276, 1.653, 5.659], [4.378, 7.738, 9.113], [8.575, 2.023, 9.855], [3.256, 4.906, 9.093], [8.675, 6.047, 14.78], [7.445, 7.072, 14.29], [6.512, 9.58, 11.642], [0.977, 6.324, 9.163], [7.012, 6.582, 7.576], [10.274, 5.56, 9.947], [3.934, 6.487, 6.197], [2.907, 8.177, 9.627], [9.583, 1.3, 7.524], [5.411, 6.386, 5.503], [4.66, 1.943, 6.477], [0.157, 7.94, 5.256], [6.974, 6.236, 5.975], [10.354, 5.807, 11.553], [3.169, 1.961, 9.762], [6.091, 0.647, 11.519], [1.915, 0.639, 7.713], [9.534, 1.0, 5.921], [1.792, 3.168, 7.842], [2.84, 7.321, 5.338], [8.152, 7.243, 8.536], [7.395, 0.229, 8.14], [2.162, 9.77, 5.452], [4.149, 7.168, 7.639], [7.429, 4.682, 5.656], [3.195, 5.057, 6.422], [1.643, 8.293, 5.835], [2.567, 2.515, 12.338], [4.894, 6.56, 10.145], [9.048, 9.944, 5.654], [7.467, 2.858, 7.57], [7.731, 8.062, 9.904], [4.565, 3.846, 11.05], [10.324, 2.642, 13.602], [4.41, 3.12, 7.567], [1.981, 0.748, 6.068], [3.722, 2.45, 11.216], [10.384, 3.968, 9.777], [5.343, 9.032, 8.942], [0.634, 1.577, 9.801], [7.337, 3.072, 5.962], [9.196, 7.953, 7.508], [1.437, 8.235, 7.432], [0.32, 9.087, 11.549], [1.87, 6.516, 18.017], [0.455, 8.599, 20.001], [2.128, 0.6, 23.316], [0.376, 6.998, 23.741], [5.411, 1.207, 18.663], [2.131, 9.847, 21.732], [2.875, 9.123, 17.73], [5.629, 9.854, 21.729], [9.127, 0.601, 23.314], [5.628, 7.327, 21.93], [9.295, 9.766, 19.54], [5.628, 0.604, 23.313], [2.842, 5.339, 15.223], [3.556, 2.857, 16.287], [5.628, 2.077, 21.923], [7.228, 2.298, 18.046], [7.379, 8.441, 22.212], [7.379, 4.558, 23.686], [5.628, 5.853, 23.317], [0.38, 3.186, 22.214], [3.879, 4.558, 23.689], [0.422, 3.53, 20.133], [5.524, 4.989, 19.728], [0.512, 2.089, 18.684], [0.93, 8.019, 12.647], [3.916, 3.46, 20.1], [4.024, 7.787, 15.758], [0.128, 0.739, 20.088], [0.378, 4.556, 23.686], [9.129, 7.322, 21.92], [8.943, 2.98, 14.435], [7.381, 7.001, 23.739], [5.553, 3.218, 14.253], [7.379, 3.19, 22.212], [2.128, 7.319, 21.926], [6.093, 9.161, 17.652], [3.877, 8.439, 22.216], [8.878, 4.69, 19.582], [7.379, 9.808, 23.687], [0.377, 9.806, 23.683], [2.489, 1.243, 18.958], [2.128, 2.069, 21.925], [2.036, 3.779, 18.147], [3.919, 9.097, 20.062], [3.876, 6.999, 23.744], [2.006, 5.165, 19.636], [9.129, 2.072, 21.925], [10.491, 5.94, 19.429], [0.82, 3.866, 14.068], [3.865, 2.555, 18.312], [3.878, 3.19, 22.214], [1.746, 3.839, 15.974], [7.243, 3.235, 19.935], [2.02, 9.842, 19.486], [2.128, 5.85, 23.318], [5.628, 4.605, 21.731], [3.878, 1.749, 23.74], [3.88, 9.808, 23.69], [7.09, 2.049, 14.489], [7.377, 1.751, 23.738], [9.126, 9.85, 21.729], [9.156, 3.061, 18.223], [5.719, 9.813, 19.498], [9.129, 4.599, 21.728], [0.378, 1.748, 23.744], [3.848, 6.011, 19.685], [10.265, 6.84, 17.585], [9.008, 8.487, 17.824], [9.128, 5.852, 23.312], [0.707, 2.11, 16.578], [0.379, 8.436, 22.212], [2.13, 4.598, 21.733], [6.776, 0.78, 16.046], [9.982, 2.599, 12.027], [8.092, 0.488, 18.373], [4.638, 9.791, 16.044], [7.385, 8.388, 15.282], [1.322, 6.011, 13.057], [6.14, 6.15, 14.569], [7.426, 8.966, 20.129], [0.132, 5.021, 16.428], [7.333, 3.46, 16.26], [5.008, 4.687, 15.555], [8.543, 5.618, 17.528], [5.456, 3.927, 17.956], [7.29, 5.861, 19.824], [0.563, 0.314, 16.041], [0.509, 1.272, 14.124], [2.567, 0.538, 13.312], [2.478, 7.659, 16.718], [7.92, 9.582, 16.626], [0.788, 7.807, 16.096], [8.831, 4.668, 15.988], [0.484, 10.4, 17.857], [4.573, 10.463, 14.183], [9.3, 10.307, 15.731]]}, "structure_after_r2SCAN": {"cell_angstrom": [10.5, 10.5, 29.0], "elements": "O O O O Si O O Si O Si O Si O O O O O Si Si O O Si Si Si O Si O O O Si O O O Si Si O O O Si O Si O O Si O Si O O Si O O O O O Si O O O O O O Si O Si Si O O O Si O O Si O O Hf O O O O O Hf O Hf Hf O O O Hf Hf O Hf Hf O O Hf Hf O O O O O O O O O Hf O O Hf Hf O O O O O O O Hf O O O Hf Hf Hf O Hf Hf O O O Hf O O O Hf O O O Hf O Hf O Hf O O O O Ce O Ce O O O O Ce O O O Ti O Ce Ti Ti O Ti O O O", "tags": "111010101100111010101010011111110101000001110000000000011001110011110001112212122212112122222111111122121221212212112121112111222212211221112122111111111111111111111111", "positions_angstrom": [[3.078, 5.77, 11.621], [4.485, 1.256, 11.844], [6.977, 1.436, 12.509], [5.884, 2.443, 5.528], [9.963, 2.6, 10.312], [0.564, 1.267, 5.443], [7.326, 7.46, 12.547], [8.22, 1.629, 8.328], [8.877, 6.017, 9.269], [4.063, 5.285, 10.438], [4.979, 0.571, 7.293], [3.121, 4.092, 7.71], [1.668, 10.555, 15.297], [0.346, 8.59, 9.932], [1.002, 10.361, 11.754], [8.508, 2.124, 5.288], [9.042, 9.254, 11.692], [9.2, 8.319, 5.905], [1.415, 7.829, 8.982], [8.0, 7.351, 5.299], [5.866, 0.989, 9.866], [5.835, 0.018, 8.546], [7.593, 8.581, 11.386], [1.862, 1.843, 8.805], [3.276, 1.653, 5.659], [4.369, 7.75, 9.1], [8.542, 1.978, 9.855], [3.276, 4.922, 9.08], [8.009, 6.01, 14.641], [6.965, 7.172, 14.105], [6.358, 9.622, 11.585], [0.983, 6.266, 9.033], [7.012, 6.582, 7.576], [10.287, 5.512, 9.82], [3.934, 6.487, 6.197], [2.88, 8.115, 9.647], [9.583, 1.3, 7.524], [5.411, 6.386, 5.503], [4.66, 1.943, 6.477], [0.157, 7.94, 5.256], [6.974, 6.236, 5.975], [10.47, 5.674, 11.414], [3.182, 1.958, 9.728], [5.99, 0.698, 11.464], [1.915, 0.639, 7.713], [9.534, 1.0, 5.921], [1.792, 3.168, 7.842], [2.84, 7.321, 5.338], [8.152, 7.243, 8.536], [7.395, 0.229, 8.14], [2.162, 9.77, 5.452], [4.149, 7.168, 7.639], [7.429, 4.682, 5.656], [3.195, 5.057, 6.422], [1.643, 8.293, 5.835], [2.52, 2.767, 12.173], [5.002, 6.582, 10.065], [9.048, 9.944, 5.654], [7.467, 2.858, 7.57], [7.616, 8.106, 9.819], [4.695, 3.852, 10.928], [10.005, 2.913, 13.462], [4.41, 3.12, 7.567], [1.981, 0.748, 6.068], [3.74, 2.541, 11.14], [10.277, 3.944, 9.504], [5.286, 9.066, 8.948], [0.642, 1.623, 9.828], [7.337, 3.072, 5.962], [9.196, 7.953, 7.508], [1.437, 8.235, 7.432], [0.14, 9.027, 11.489], [1.295, 7.058, 17.67], [-0.057, 9.128, 19.806], [1.604, 1.178, 23.086], [-0.149, 7.576, 23.511], [4.892, 1.615, 18.441], [1.607, 10.424, 21.502], [2.4, 9.697, 17.608], [5.104, 10.432, 21.499], [8.603, 1.179, 23.084], [5.104, 7.905, 21.7], [8.768, 10.252, 19.306], [5.104, 1.182, 23.083], [2.606, 5.45, 14.875], [3.14, 3.096, 16.117], [5.104, 2.655, 21.693], [6.72, 2.766, 17.997], [6.855, 9.018, 21.982], [6.854, 5.136, 23.456], [5.104, 6.431, 23.088], [-0.145, 3.764, 21.984], [3.355, 5.135, 23.459], [-0.076, 4.08, 19.878], [4.979, 5.522, 19.481], [0.004, 2.58, 18.478], [0.747, 7.995, 12.592], [3.438, 3.992, 19.886], [3.286, 8.226, 15.567], [-0.403, 1.26, 19.867], [-0.146, 5.134, 23.456], [8.604, 7.9, 21.69], [8.645, 3.261, 14.283], [6.857, 7.578, 23.51], [5.36, 3.228, 14.028], [6.855, 3.768, 21.982], [1.604, 7.897, 21.696], [5.599, 9.48, 17.447], [3.353, 9.016, 21.986], [8.373, 5.234, 19.364], [6.854, 10.386, 23.458], [-0.148, 10.384, 23.453], [1.959, 1.763, 18.782], [1.604, 2.647, 21.695], [1.615, 4.288, 17.918], [3.404, 9.591, 19.875], [3.352, 7.577, 23.514], [1.47, 5.723, 19.361], [8.605, 2.65, 21.695], [9.961, 6.485, 19.158], [0.579, 4.05, 13.912], [3.387, 2.999, 18.159], [3.353, 3.768, 21.984], [1.363, 4.188, 15.824], [6.773, 3.76, 19.774], [1.49, 10.37, 19.328], [1.604, 6.428, 23.088], [5.103, 5.183, 21.501], [3.353, 2.327, 23.51], [3.355, 10.385, 23.46], [6.943, 2.087, 14.375], [6.853, 2.329, 23.508], [8.602, 10.428, 21.5], [8.675, 3.579, 17.984], [5.217, 10.228, 19.274], [8.605, 5.177, 21.498], [-0.146, 2.325, 23.514], [3.31, 6.544, 19.383], [9.703, 7.261, 17.257], [8.46, 8.919, 17.628], [8.604, 6.43, 23.082], [0.272, 2.501, 16.363], [-0.145, 9.013, 21.982], [1.606, 5.176, 21.503], [6.15, 0.788, 15.688], [9.831, 2.861, 11.882], [7.509, 0.966, 18.227], [4.094, 10.21, 15.92], [7.094, 8.5, 15.078], [1.442, 6.031, 12.861], [5.516, 6.475, 14.312], [6.913, 9.428, 19.915], [-0.292, 5.397, 16.159], [6.904, 3.55, 16.094], [4.712, 4.73, 15.23], [8.038, 5.993, 17.29], [5.004, 4.342, 17.745], [6.754, 6.367, 19.538], [-0.005, 0.674, 15.828], [0.082, 1.488, 13.95], [2.183, 0.802, 13.152], [1.784, 8.396, 16.489], [7.356, 9.821, 16.348], [0.042, 8.441, 15.867], [8.426, 4.815, 15.925], [-0.1, 10.865, 17.666], [3.991, 10.498, 13.957], [8.626, 10.914, 15.505]]}, "run_times": ["melt and quench of 2 cells with the learned potential PET-MAD, 64 runs (168 atoms): 2,435 to 5,540 s each on 4 vCPUs (AMD EPYC, Intel Xeon).", "r²SCAN relaxation, 128 runs (168 atoms): 388 to 6,854 s each on 16 vCPUs (AMD EPYC, Intel Xeon).", "HSE06 single point, 3 runs (168 atoms): 588 to 840 s each on 16 vCPUs (AMD EPYC)."]}